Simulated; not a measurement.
{"formula": "Pa2O2SeS2", "space_group": "R-3m", "property": "band gap", "method": {"name": "HSE06, without phonons or spin–orbit coupling, but for the values that name the coupling", "program": "dft", "known_error": "In our three tests on gaps that end in an empty f level, HSE06 without spin–orbit coupling lay 0 to 1.1 eV above the measured optical gap."}, "notes": ["The change that spin–orbit coupling makes to the gap is from HSE06 made self-consistent with it.", "The remaining notes are on the crystal's structure and ground state.", "Few compounds of Pa have been made, so a missing competing phase is likelier than usual."], "values": {"band_gap_eV": 1.49, "gap_type": "direct", "valence_top_at": "Γ", "conduction_bottom_at": "Γ", "least_direct_gap_eV": 1.49, "band_gap_with_spin_orbit_eV": 1.22, "least_direct_gap_with_spin_orbit_eV": 1.22}, "structure": {"cell": {"a": 3.832, "c": 32.101}, "sites": [["Pa", "6c", 0, 0, 0.4036], ["O", "6c", 0, 0, 0.2695], ["Se", "3a", 0, 0, 0], ["S", "6c", 0, 0, 0.1212]], "relaxed_in": "r²SCAN+rVV10", "starting_structure": "a calculated one from the Alexandria database"}, "ground_state": {"method": "r²SCAN+rVV10", "program": "dft", "energy_above_hull_meV_per_atom": 18, "band_gap_eV": 0.9, "band_gap_with_spin_orbit_eV": 0.61, "magnetic_order": "none"}, "run_times": {"this_property": ["HSE06 single point with band energies (7 atoms, 98 k-points, bands at 4 k-points): 59 s on 16 vCPUs (AMD EPYC).", "HSE06 single point (7 atoms, 49 k-points): 16 s on 16 vCPUs (AMD EPYC).", "HSE06+SOC single point (7 atoms, 49 k-points): 66 s on 16 vCPUs (AMD EPYC).", "Together these used 38 vCPU-minutes."]}}